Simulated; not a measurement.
{"formula": "RbNpN2", "space_group": "C2/m", "property": "refractive index and optical absorption", "method": {"name": "r²SCAN by independent particles, moved to HSE06's gap, without excitons, local fields, phonons or spin–orbit coupling", "program": "dft", "known_error": "We have no test on magnets, and in our tests on 54 other crystals with direct gaps over 1.2 eV, it missed the refractive index measured below the gap by 3% on average."}, "notes": ["Spin–orbit coupling, which is left out, splits a partly filled f shell, and may change the gap and this spectrum markedly.", "The onsets share the error of HSE06's gap. We have no test on such magnets, and in our tests on four magnetic dioxides of actinides HSE06 missed the measured gap by 0.3 eV on average.", "Coordinates of k are in the reciprocal axes of the conventional cell.", "The remaining notes are on the crystal's structure and ground state.", "A partly filled 5f shell has several states in r²SCAN, and a calculation can end in one that is up to 0.1 eV per atom above the lowest, with another gap and another ranking of the magnetic orders. An order of the 5f electrons can distort a crystal far more here than it really does: in our tests it strained a cubic one by 3.5%.", "The ground state's moments on neptunium are the spins alone, without the orbital moments that spin–orbit coupling brings. The real moments on neptunium, and their order, may be quite different, or they may vanish.", "r²SCAN puts the filled 5f levels of neptunium too high and the empty ones too low, so the real gap may be much wider than r²SCAN's.", "With spin–orbit coupling a gap in r²SCAN is usually too narrow, so it needn't be nearer the real one than the gap without.", "r²SCAN can choose the wrong magnetic order, or give one to a crystal that really has none."], "caution": "Some of these results are doubtful; see the notes after them.", "values": {"refractive_index_at_long_wavelengths": 2.31, "electronic_permittivity": 5.36, "refractive_index_at_589_nm": 2.58, "refractive_index_at_589_nm_by_polarisation": {"at 24° from c": 2.14, "along b": 2.35, "at 12° from a": 3.14}, "birefringence_at_long_wavelengths": 0.655, "birefringence_at_589_nm": 1.002, "abbe_number": null, "onset_of_direct_absorption_at_1_per_μm_eV": 2.13, "onset_above_band_gap_eV": 0.03, "onset_of_direct_absorption_at_10_per_μm_eV": 2.46, "direct_absorption_at_589_nm_per_μm": 0, "efficiency_of_an_ideal_solar_cell_0.5_μm_thick_by_direct_absorption_percent": 19.3}, "structure": {"cell": {"a": 5.905, "b": 3.784, "c": 6.833, "beta": 102.7}, "sites": [["Rb", "2a", 0, 0, 0], ["Np", "2d", 0, 0.5, 0.5], ["N", "4i", 0.2599, 0, 0.6607]], "relaxed_in": "r²SCAN", "starting_structure": "a calculated one from the Alexandria database"}, "ground_state": {"method": "r²SCAN", "program": "dft", "energy_above_hull_meV_per_atom": 0, "magnetic_order": "ferromagnetic", "kind_of_order_is_decided_in_this_method": false}, "notes_on_the_results": {"notes": ["Every transition is moved up by 1.30 eV, which makes the least direct gap 2.11 eV, as in HSE06. That is also its band gap.", "The transition across r²SCAN's least direct gap, at the zone-boundary point k = (1, 0, 0), is weak: its Kane energy 2|p|²/m is 0.22 eV, as a mean over polarisations. No transition at that point up to 3.0 eV higher has a mean Kane energy of 1 eV.", "Some polarisation reaches 1 per μm at 2.11 eV, and at 2.64 eV all of them do, a spread of 0.54 eV. The first polarisation lies along a and the last perpendicular to the ab plane, 89° apart.", "Up to 9 eV, the mean ε₂, smoothed by 0.1 eV, has peaks of 2.0 at 2.6 eV and 6.4 at 6.5 eV.", "The mean index rises by 0.0440 from 656 to 486 nm, for an Abbe number of 36.0, which doesn't count, since the crystal absorbs at or near those wavelengths.", "Sunlight (AM1.5G) offers 12.3 mA/cm² above the band gap of 2.11 eV, of which a film 500 nm thick on a mirror, with no reflection at its front, absorbs 11.6. With only the radiative loss of a perfect absorber with that gap, a film's efficiency would be 19.3%. That is as uncertain as the absorption near the edge.", "The shift exceeds the gap that it corrects, so the strength of the absorption near the edge is uncertain. Where that absorption is strong, the index is uncertain too, even at long wavelengths. In a magnet one shift for all transitions is crude, and those within an ion's own shell, which colour many such crystals, are missing. With Np, spin–orbit coupling could lower the edge by anything from almost nothing to about 1.2 eV, and no value from this spectrum is corrected for that. If p, d or f levels of Np form a band edge, spin–orbit coupling mixes them, which can brighten a weak or forbidden transition, though not one that parity forbids, and can shrink the spread between polarisations. r²SCAN misplaces the f levels of Np, so the transitions from or to them are unreliable.", "The remaining notes are on the crystal's structure and ground state.", "The crystal's relaxation began in space group R-3m with 4 atoms in the primitive cell, and didn't keep that symmetry.", "The magnetic order is undecided, since the lowest states are too close to rank with confidence.", "The gap depends on the order: in r²SCAN and on the same k-points, another state, with opposed spins and no net moment, has a gap that is 0.43 eV wider."]}, "run_times": {"this_property": ["HSE06 single point with band energies, 2 runs (4 atoms, 108 k-points, bands at 6 k-points, spin-polarised): 78 to 84 s each on 16 vCPUs (Intel Xeon).", "PBEsol+U single point, 2 runs (4 atoms, 32 k-points, spin-polarised): 3 to 6 s each on 4 vCPUs.", "PBEsol+U search for the lowest filling of the orbitals (4 atoms, 32 k-points, spin-polarised, light settings): 10 s on 4 vCPUs (Intel Xeon).", "r²SCAN single point with independent-particle optics, 2 runs (4 atoms, 605 k-points, spin-polarised): 25 s (1 k-point for the optics, 19 empty bands) and 2.7 min (28 empty bands, k·p interpolation between the k-points) on 4 vCPUs (AMD EPYC).", "Together these used 57 vCPU-minutes."]}}